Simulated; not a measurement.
{"formula": "ZnPd2PtO6", "space_group": "Cmmm", "property": "Seebeck coefficient against doping and temperature", "of": {"carriers": "holes"}, "method": {"name": "Boltzmann equation at a constant relaxation time, on HSE06's bands with spin–orbit coupling, as our own script fitted them to its levels and r²SCAN's", "program": "The DFT code and BoltzTraP2 26.3.1", "known_error": "In our tests on five undoped semimetals at 300 K, it had the wrong sign in two, and missed the measured coefficients by 8 to 79 μV/K, while it gave another, Fe₂VAl, a false gap of about 1 eV. In later tests with the DFT code on ScAs and WSi₂, whose bands overlap by over 1 eV, it had the right signs, and missed their small coefficients by up to 7 μV/K. In our tests on 16 doped crystals with gaps under 1 eV in r²SCAN, it missed 66 measured coefficients by 20 μV/K in the median, and nine in ten by under 70."}, "notes": ["BoltzTraP2 interpolated the bands from 504 k-points that symmetry leaves distinct, and misses further points near the edges by about 1 meV.", "Each mass is that of one parabolic band with as many holes and the same conductivity or Seebeck coefficient. Those are of the holes alone, and count the undoped crystal's own among them.", "While one sign of carrier conducts, the coefficient depends on how the relaxation time changes with energy, and not on its length. The second set of values has scattering in proportion to the density of states, which in doped crystals missed measurements by more, nearly always falling short, and sometimes had the wrong sign.", "Doping only moves the Fermi level in the static crystal's bands, which is crude at 10²¹ per cm³. Phonon drag and polarons are left out, and whether the crystal can be so doped or so heated isn't calculated."], "caution": "Some of these results are doubtful; see the notes after them.", "values": {"net_doping_per_cm3": [1e+18, 1e+19, 1e+20, 1e+21], "seebeck_coefficient_microvolt_per_K": {"300 K": [146, 296, 164, 61], "600 K": [62, 125, 240, 93], "900 K": [66, 83, 187, 114]}, "seebeck_coefficient_with_scattering_by_density_of_states_microvolt_per_K": {"300 K": [-100, 148, 67, 83], "600 K": [-95, -77, 96, 114], "900 K": [-48, -43, 33, 133]}, "seebeck_coefficient_by_axis_microvolt_per_K": {"a": {"300 K": [-152, 184, 105, -59], "600 K": [-222, -208, 26, -49], "900 K": [-248, -248, -219, -64]}, "b": {"300 K": [-204, 129, 68, -56], "600 K": [-263, -264, -92, -53], "900 K": [-243, -247, -262, -108]}, "c": {"300 K": [270, 315, 170, 63], "600 K": [250, 279, 258, 95], "900 K": [240, 246, 258, 116]}}, "conductivity_over_relaxation_time_1e18_per_ohm_m_s": {"300 K": [0.23, 0.67, 5.6, 40], "600 K": [1.7, 1.8, 5.0, 40], "900 K": [4.7, 4.7, 6.5, 39]}, "conductivity_over_relaxation_time_by_axis_1e18_per_ohm_m_s": {"a": {"300 K": [0.087, 0.12, 0.71, 1.1], "600 K": [0.76, 0.64, 0.5, 0.88], "900 K": [2.0, 1.9, 1.2, 0.77]}, "b": {"300 K": [0.1, 0.12, 0.52, 0.63], "600 K": [1.2, 0.95, 0.46, 0.52], "900 K": [3.0, 2.8, 1.6, 0.53]}, "c": {"300 K": [0.5, 1.8, 16, 120], "600 K": [3.2, 3.8, 14, 120], "900 K": [9.0, 9.5, 17, 110]}}, "undoped_seebeck_coefficient_microvolt_per_K": {"300 K": 57, "600 K": 55, "900 K": 65}, "undoped_seebeck_coefficient_with_scattering_by_density_of_states_microvolt_per_K": {"300 K": -141, "600 K": -97, "900 K": -49}, "undoped_seebeck_coefficient_by_axis_microvolt_per_K": {"a": {"300 K": -200, "600 K": -223, "900 K": -248}, "b": {"300 K": -248, "600 K": -262, "900 K": -243}, "c": {"300 K": 202, "600 K": 245, "900 K": 239}}, "undoped_conductivity_over_relaxation_time_1e18_per_ohm_m_s": {"300 K": 0.22, "600 K": 1.7, "900 K": 4.7}, "undoped_conductivity_over_relaxation_time_by_axis_1e18_per_ohm_m_s": {"a": {"300 K": 0.1, "600 K": 0.78, "900 K": 2.0}, "b": {"300 K": 0.12, "600 K": 1.2, "900 K": 3.0}, "c": {"300 K": 0.44, "600 K": 3.1, "900 K": 8.9}}, "undoped_carriers_of_each_sign_per_cm3": {"300 K": 1.6e+18, "600 K": 1.6e+19, "900 K": 5.8e+19}, "fermi_level_below_the_valence_band_top_eV": {"300 K": [-0.07, -0.02, 0.05, 0.18], "600 K": [-0.1, -0.09, 0.0, 0.18], "900 K": [-0.11, -0.11, -0.05, 0.18]}, "conductivity_mass_in_electron_masses": {"300 K": [0.44, 0.44, 0.5, 0.7], "600 K": [0.57, 0.57, 0.6, 0.71], "900 K": [0.65, 0.65, 0.66, 0.73]}, "seebeck_mass_in_electron_masses": {"300 K": [1.2, 1.2, 1.5, 2.1], "600 K": [1.7, 1.7, 1.7, 1.7], "900 K": [1.6, 1.6, 1.6, 1.4]}, "highest_power_factor_over_relaxation_time_1e10_W_per_m_K2_s": {"300 K": 21, "600 K": 44, "900 K": 57}, "doping_at_that_power_factor_per_cm3": {"300 K": 5e+20, "600 K": 4e+20, "900 K": 6e+20}, "seebeck_coefficient_at_that_power_factor_microvolt_per_K": {"300 K": 99, "600 K": 152, "900 K": 155}, "with_a_coefficient_of_at_least_100_microvolt_per_K": {"highest_power_factor_over_relaxation_time_1e10_W_per_m_K2_s": {"300 K": 21}, "doping_at_that_power_factor_per_cm3": {"300 K": 5e+20}, "seebeck_coefficient_at_that_power_factor_microvolt_per_K": {"300 K": 100}}, "gap_of_these_bands_eV": 0.11}, "structure": {"cell": {"a": 7.127, "b": 9.913, "c": 3.132}, "sites": [["Zn", "2a", 0, 0, 0], ["Pd", "4f", 0.25, 0.25, 0.5], ["Pt", "2b", 0.5, 0, 0], ["O", "4j", 0, 0.1492, 0.5], ["O", "8p", 0.2079, 0.3733, 0]], "relaxed_in": "r²SCAN", "starting_structure": "a calculated one from the Open Quantum Materials Database"}, "ground_state": {"method": "r²SCAN", "program": "dft", "energy_above_hull_meV_per_atom": 37, "magnetic_order": "none"}, "notes_on_the_results": {"notes": ["The bands are r²SCAN's, corrected by a fit to HSE06's own levels at 70 k-points. Near the edges the fit misses a point that is left out of it by about 23 meV, on average.", "The bands have a gap of 0.11 eV, against an overlap of 0.02 eV in r²SCAN with spin–orbit coupling. A narrow gap or an overlap can change much with the method, and these results with it.", "Within 0.3 eV of their top, the valence bands have maxima at the zone-boundary point k = (0, 0, 0.5) (one valley). Here k is in the reciprocal axes of the conventional cell. Near the conduction band's bottom the fit misses one of HSE06's own levels by 52 meV. Valleys with a barrier of under 15 meV between them count as one.", "If the real crystal has a gap, even HSE06 may leave it too narrow or closed, since the structure was relaxed without one, which can move the bonds that set it.", "The undoped crystal's own electrons and holes change the coefficient by 10 μV/K or more up to 10¹⁹ per cm³ at 300 K, up to 10²⁰ at 600 K and up to 10²⁰ at 900 K, and the second set's often at heavier doping and lower temperature too. Those values hang on the gap, and on giving electrons and holes the same relaxation time.", "The undoped values hang on the gap, and the coefficient above all on the assumption that electrons and holes have the same relaxation time. At 300, 600 and 900 K the two sets disagree even in its sign, so the bands alone don't settle it.", "The values without an axis are for grains of all orientations side by side. It can conduct under 5% as well along a and along b as it does at best, so the coefficient there is of little use, and a few carriers of the other sign can set it.", "The highest power factor is sought among the dopings of 10¹⁷ to 10²¹ per cm³ that give the coefficient the carriers' own sign, and leave the Fermi level within 0.5 eV of the gap. At 300 K its coefficient is under 100 μV/K in size, so the carriers' own conduction of heat would leave a poor thermoelectric.", "The remaining notes are on the crystal's structure and ground state.", "The ground state's bands, in r²SCAN, touch or overlap only slightly, and that functional can close a real gap."]}, "run_times": {"this_property": ["r²SCAN+SOC single point with band energies, 10 runs (10 atoms, 432 k-points): from 10 s (bands at 27 k-points) to 45 s (bands at 127 k-points) on 16 vCPUs (Intel Xeon), summing to 4.5 min.", "Gaussian-process model of a hybrid's correction to the bands, 5 runs: 2 to 3 s each on 4 vCPUs (Intel Xeon), summing to 12 s.", "HSE06+SOC single point with band energies, 4 runs (10 atoms, 54 k-points, light settings): from 40 s (bands at 12 k-points) to 73 s (bands at 18 k-points) on 16 vCPUs (Intel Xeon), summing to 4.0 min.", "BoltzTraP2, band interpolation and Boltzmann transport (10 atoms, 4 bands, 504 irreducible k-points): 24 s on 4 vCPUs (Intel Xeon).", "BoltzTraP2, band interpolation and search for valleys (10 atoms, 4 bands, 504 irreducible k-points): 25 s on 4 vCPUs (Intel Xeon).", "Together these used 2.4 vCPU-hours."]}}